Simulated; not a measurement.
{"material": "amorphous Hf₆₆Zr₂₆La₈ oxide", "family": "amorphous high-κ oxides", "design": {"base": "Hf", "second": "La", "second_percent": 8, "third": "Zr", "third_percent": 26, "fourth": null, "fourth_percent": 0, "nitrogen": 0}, "nominal_atomic_percent": {"Hf": 22.3, "La": 2.7, "O": 66.22, "Zr": 8.78}, "method": "One cell of this glass, which learned potentials quenched from the melt and DFT then relaxed. One cell's values scatter about the glass's. Springs kept the hot anions from pairing. So fast a quench leaves more disorder than a real glass has, and the composition may really crystallise or unmix. VASP then calculated the cells in r²SCAN+rVV10 at one k-point, without spin. A cell counts as relaxed if no force is over 0.15 eV/Å. A learned potential proposes how the ions follow a strain or a field, and directions in which it slides are pinned. That can leave one cell's modulus a fifth too high. The moduli are Voigt's averages, an upper bound. Neighbours are counted within 1.32 times the cation's usual distance to its three nearest anions, and their means are over the cations. The mean bond length averages each kind of bond's median. The formation energy is from the elements' crystals and molecules, whose runs had their own cutoff and k-meshes, with no correction. The electrons' responses are plain r²SCAN's. The spectrum is of independent electrons on a finer mesh, with the empty bands raised by HSE06's shift. Tauc's line is fitted where α is 30,000 to 200,000 per cm, and no gap is given where it ends well below the cells' lowest transitions. The index is at 633 nm, from ε∞ in a finite field, with that spectrum's dispersion.", "check_against_measurements": {"summary": "Against measurements on dense films and bulk glasses of oxides and oxynitrides, this method's mean error, and its root-mean-square error in a change, were: density 1% low and 5% (45 cases); Young's modulus 18% low and 21% (29 cases); index 1% high and 3% (34 cases); dielectric constant κ 3% low and 37% (76 cases); Tauc gap 13% low and 23% (31 cases, and 1 with no value). Over amorphous materials of all sorts, they were 1% high and 2% for 50 bond lengths, and 1% high and 13% for 53 coordination numbers. No formation energy or thermal conductivity was compared.", "properties": {"density": {"bar": "met", "least_change_taken_as_resolved": "12%"}, "Young's modulus": {"bar": "missed, with an error in a change of 21% (23% among films), against a bar of 11% and 64% for predicting no change", "least_change_taken_as_resolved": "26%"}, "refractive index": {"bar": "missed, with an error in a change of 4.1% among films, against a bar of 3.5% and 19% for predicting no change", "least_change_taken_as_resolved": "7%"}, "dielectric constant κ": {"bar": "missed, with an error in a change of 37% (45% among films), against a bar of 15% and 90% for predicting no change", "least_change_taken_as_resolved": "57%"}, "Tauc gap": {"bar": "missed, with an error in a change of 23%, against a bar of 9% and 39% for predicting no change", "least_change_taken_as_resolved": "26%"}, "mean bond length": {"bar": "missed, with an error in a change of 2.7% among films, against a bar of 2% and 22% for predicting no change", "least_change_taken_as_resolved": "4%"}, "mean coordination number": {"bar": "missed, with an error in a change of 13% (15% among films), against a bar of 10% and 69% for predicting no change", "least_change_taken_as_resolved": "17%"}}}, "atoms_in_the_cell": {"Hf": 22, "La": 2, "O": 65, "Zr": 9}, "density_g_per_cm3": 8.174, "youngs_modulus_gpa": 146.942, "mean_coordination": 6.606, "mean_bond_length_angstrom": 2.143, "formation_energy_ev_per_atom": -3.726, "static_dielectric_constant": 19.128, "refractive_index": 2.117, "tauc_gap_ev": 5.348, "bulk_modulus_gpa": 140.537, "shear_modulus_gpa": 55.419, "electronic_dielectric_constant": 4.346, "hse06_gap_between_levels_at_gamma_ev": 5.252, "failures": [], "structure_from_the_learned_potential": {"cubic_cell_side_angstrom": 10.749, "positions_angstrom": {"Hf": [[5.323, 3.843, 10.625], [3.015, 8.668, 4.3], [5.285, 0.41, 4.605], [10.731, 1.461, 10.596], [3.047, 5.395, 3.007], [8.879, 0.92, 7.705], [2.867, 2.281, 1.906], [0.831, 2.9, 7.483], [7.211, 7.014, 1.601], [2.05, 4.664, 10.511], [5.361, 10.031, 1.371], [3.4, 3.164, 5.295], [5.907, 3.354, 7.427], [7.899, 9.219, 4.811], [0.547, 5.85, 5.552], [2.355, 0.096, 6.912], [10.723, 6.949, 9.55], [2.659, 7.444, 7.668], [10.61, 8.639, 6.729], [8.6, 2.903, 5.046], [1.498, 9.86, 1.321], [8.211, 6.047, 4.299]], "La": [[8.916, 4.216, 0.395], [10.622, 7.179, 2.16]], "O": [[6.947, 8.123, 8.958], [4.184, 8.117, 8.896], [1.003, 3.08, 0.78], [0.826, 10.136, 5.656], [1.492, 8.799, 3.048], [4.927, 1.991, 6.069], [9.791, 2.196, 3.521], [4.272, 4.105, 1.832], [9.021, 1.999, 0.772], [6.437, 5.823, 3.052], [1.65, 9.157, 7.881], [3.608, 10.25, 5.469], [4.038, 10.742, 7.981], [9.668, 8.375, 8.542], [8.757, 7.638, 0.311], [8.908, 5.521, 2.417], [2.296, 3.511, 3.468], [10.333, 10.736, 1.32], [9.441, 10.411, 3.877], [0.553, 6.693, 7.51], [0.623, 8.396, 0.257], [7.472, 10.243, 0.913], [4.204, 5.402, 10.075], [7.346, 10.681, 8.579], [1.764, 0.789, 2.836], [5.026, 2.436, 9.008], [6.533, 5.446, 7.157], [1.95, 1.506, 8.359], [1.804, 7.619, 5.702], [4.479, 4.637, 4.328], [6.803, 5.678, 0.15], [6.824, 10.304, 3.388], [4.422, 1.095, 1.128], [7.218, 1.995, 3.771], [1.63, 4.277, 6.109], [2.089, 6.711, 9.505], [3.314, 2.983, 10.648], [4.292, 4.429, 6.733], [10.014, 2.424, 8.769], [1.291, 4.265, 8.791], [3.35, 9.193, 0.814], [7.622, 2.313, 6.802], [8.277, 7.908, 3.158], [9.806, 0.035, 9.35], [10.104, 1.888, 6.167], [0.178, 5.6, 0.326], [2.592, 6.229, 1.266], [9.03, 9.962, 6.475], [1.926, 0.682, 0.104], [9.164, 5.638, 9.065], [5.252, 10.309, 10.057], [6.696, 3.297, 1.311], [5.562, 7.976, 1.059], [4.316, 7.558, 6.457], [6.327, 10.01, 6.001], [9.6, 4.725, 5.22], [4.374, 9.869, 3.204], [6.876, 3.977, 9.186], [4.415, 2.075, 3.599], [9.745, 7.417, 5.288], [1.196, 5.942, 3.689], [3.968, 7.013, 3.857], [7.099, 4.332, 4.855], [1.903, 1.759, 5.742], [6.977, 7.363, 5.319]], "Zr": [[5.961, 3.62, 3.123], [3.773, 1.018, 9.793], [8.404, 9.392, 9.946], [3.805, 7.389, 10.733], [0.387, 0.907, 4.325], [5.668, 9.534, 8.111], [8.515, 0.7, 2.339], [5.307, 6.117, 5.575], [7.294, 6.068, 8.902]]}}, "structure_relaxed_by_dft": {"cubic_cell_side_angstrom": 10.721, "positions_angstrom": {"Hf": [[5.324, 3.825, 10.611], [3.029, 8.659, 4.308], [5.276, 0.424, 4.586], [0.006, 1.449, 10.54], [3.028, 5.384, 2.99], [8.844, 0.921, 7.691], [2.866, 2.255, 1.902], [0.807, 2.892, 7.462], [7.194, 6.981, 1.609], [2.054, 4.656, 10.471], [5.367, 10.003, 1.366], [3.372, 3.164, 5.284], [5.885, 3.37, 7.401], [7.878, 9.201, 4.791], [0.537, 5.824, 5.538], [2.343, 0.099, 6.912], [10.7, 6.926, 9.524], [2.651, 7.406, 7.631], [10.585, 8.608, 6.694], [8.555, 2.89, 5.048], [1.511, 9.833, 1.329], [8.195, 6.023, 4.304]], "La": [[8.925, 4.192, 0.387], [10.59, 7.17, 2.163]], "O": [[6.929, 8.1, 8.949], [4.176, 8.081, 8.848], [0.968, 3.088, 0.749], [0.828, 10.11, 5.644], [1.508, 8.767, 3.042], [4.906, 2.005, 6.053], [9.739, 2.193, 3.511], [4.264, 4.091, 1.823], [8.998, 1.964, 0.732], [6.398, 5.822, 3.08], [1.65, 9.118, 7.856], [3.598, 10.253, 5.461], [4.017, 10.714, 7.977], [9.641, 8.34, 8.505], [8.745, 7.597, 0.309], [8.857, 5.497, 2.427], [2.276, 3.494, 3.449], [10.317, 10.7, 1.298], [9.424, 10.373, 3.846], [0.556, 6.665, 7.481], [0.632, 8.379, 0.25], [7.464, 10.2, 0.899], [4.213, 5.383, 10.049], [7.339, 10.639, 8.555], [1.762, 0.776, 2.847], [5.01, 2.433, 8.976], [6.503, 5.454, 7.141], [1.886, 1.488, 8.378], [1.775, 7.603, 5.678], [4.447, 4.623, 4.312], [6.794, 5.637, 0.167], [6.797, 10.266, 3.35], [4.458, 1.11, 1.127], [7.155, 1.966, 3.811], [1.635, 4.269, 6.093], [2.09, 6.684, 9.475], [3.303, 2.977, 10.62], [4.261, 4.449, 6.709], [9.964, 2.437, 8.752], [1.274, 4.264, 8.757], [3.358, 9.195, 0.783], [7.592, 2.319, 6.8], [8.26, 7.884, 3.148], [9.815, 0.023, 9.29], [10.065, 1.87, 6.149], [0.187, 5.596, 0.338], [2.592, 6.215, 1.249], [9.005, 9.934, 6.444], [1.956, 0.719, 0.163], [9.151, 5.611, 9.038], [5.259, 10.268, 10.027], [6.7, 3.279, 1.331], [5.547, 7.946, 1.067], [4.292, 7.587, 6.388], [6.314, 10.003, 5.978], [9.562, 4.699, 5.243], [4.359, 9.834, 3.193], [6.862, 3.965, 9.158], [4.377, 2.067, 3.588], [9.716, 7.38, 5.26], [1.181, 5.912, 3.677], [3.954, 6.991, 3.834], [7.059, 4.32, 4.864], [1.885, 1.764, 5.754], [6.96, 7.36, 5.302]], "Zr": [[5.929, 3.6, 3.127], [3.777, 1.019, 9.777], [8.407, 9.357, 9.916], [3.799, 7.377, 10.698], [0.373, 0.911, 4.322], [5.651, 9.5, 8.082], [8.499, 0.694, 2.309], [5.292, 6.118, 5.525], [7.276, 6.053, 8.889]]}}, "run_times": ["melt and quench on the learned potential PET-MAD-S 1.6 (with VASP's single points, to correct its pressure), 6 runs (98 to 100 atoms): 7,912 to 17,747 s each on 4 vCPUs (AMD EPYC).", "r²SCAN+rVV10 relaxation in VASP, 6 runs (98 to 100 atoms): 315 to 3,295 s each on 16 vCPUs (AMD EPYC, Intel Xeon).", "r²SCAN response to a field in VASP, 4 runs (98 to 100 atoms): 1,465 to 4,091 s each on 16 vCPUs (AMD EPYC, Intel Xeon).", "r²SCAN+rVV10 force constants in VASP, 4 runs (98 to 100 atoms): 646 to 1,693 s each on 16 vCPUs (AMD EPYC).", "r²SCAN+rVV10 elastic constants in VASP, 6 runs (98 to 100 atoms): 1,091 to 2,172 s each on 16 vCPUs (AMD EPYC).", "HSE06 levels in VASP, 4 runs (98 to 100 atoms): 316 to 483 s each on 16 vCPUs (AMD EPYC, Intel Xeon).", "r²SCAN optical spectrum in VASP, 4 runs (98 to 100 atoms): 586 to 1,483 s each on 16 vCPUs (AMD EPYC, Intel Xeon)."]}